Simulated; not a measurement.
{"formula": "Na2SO4", "space_group": "Cmcm", "property": "lattice thermal conductivity", "of": {"temperature_K": 300}, "method": {"name": "the phonons' Boltzmann equation with three-phonon, four-phonon and isotope scattering, and wave-like tunnelling between branches, on forces from r²SCAN", "program": "The DFT code, phono3py 4.13 and FourPhonon 1.3, with our own scripts for the force constants", "known_error": "In our tests near 300 K, some in PBEsol, crystals that were too anharmonic for this method or had imaginary modes came out at 0.3 to 4 times the measured value."}, "notes": ["An element's sites are numbered in the order in which the structure lists them.", "Wavevectors q are in the reciprocal axes of the conventional cell.", "The remaining notes are on the crystal's structure and ground state.", "The gap in r²SCAN is typically 20 to 30% too narrow, by our tests."], "caution": "Some of these results are doubtful; see the notes after them.", "values": {"conductivity_W_per_m_K": null}, "structure": {"cell": {"a": 5.599, "b": 8.876, "c": 6.934}, "sites": [["Na", "4a", 0, 0, 0], ["Na", "4c", 0, 0.3112, 0.25], ["S", "4c", 0, 0.65, 0.25], ["O", "8f", 0, 0.2541, 0.5767], ["O", "8g", 0.216, 0.5517, 0.25]], "relaxed_in": "r²SCAN", "starting_structure": "a measured one from the Crystallography Open Database"}, "ground_state": {"method": "r²SCAN", "program": "dft", "energy_above_hull_meV_per_atom": 0, "magnetic_order": "none"}, "notes_on_the_results": {"notes": ["The conductivity isn't settled, since the calculation gives its phonons a mean width of 14.3% of their frequencies, which is too wide for the method, whose limit is 8%. That width may be the method's error, since the crystal has stiff bonds, with phonons up to 1223 cm⁻¹, and where such bonds swing, as in a molecular ion, this method can overstate four-phonon scattering. Without four-phonon scattering, whose calculated rates are unsure once they are so high, the mean width would be 5.8%. The fitted force constants give no imaginary phonon.", "The solution itself came to 1.03 W/(m K), as a mean over directions. That and the figures below may be far off, and count as no values. In our tests, crystals that were too anharmonic mostly came out at 0.4 to 0.9 times their measured conductivities, but CuI at 4 times. The force constants were fitted to the forces in 100 randomly displaced supercells, with Born charges found by perturbation theory with r²SCAN.", "By direction, the solution came to 0.92 W/(m K) along a, 0.82 along b and 1.35 along c.", "The heat capacity is 2.38 MJ/(m³ K). In displacements as large as classical thermal motion's, the cubic forces are 15% of the harmonic ones. The strongest bonds set that figure, which says little of a loosely held atom. Over all the modes, most of which carry little heat, the phonons' widths are on average 14.3% of their frequencies, and would be 5.8% without four-phonon scattering. Four-phonon collisions make 50% of the scattering of those that carry the heat.", "Half of the heat is carried by phonons below 85 cm⁻¹, and nine tenths below 225, in a spectrum that reaches 1223 and whose widest gap runs from 635 to 988. Half is carried by free paths of over 0.94 nm, in modes that hold 4.3% of the heat capacity. Half is carried by phonons that are faster than 2.3 km/s, and half by those that live longer than 0.42 ps. These medians follow whichever modes still carry the heat, so more scattering can raise them.", "By frequency, in steps of 50 cm⁻¹ from zero, the shares of the heat are 23, 37, 17, 9, 8 and 2%, with 4% above 300. By branch, counted from the lowest at each wavevector, the first 6 carry 12, 16, 12, 10, 7 and 6%, and the other 36 together 36%.", "These are the 8 modes with the largest shares of the heat on this mesh of 630 wavevectors, each with its number of equivalent wavevectors, its frequency, speed and lifetime, and their joint share: branch 4 at q = (0, 1/5, 0), ×2, 44 cm⁻¹, 5.8 km/s, 3.2 ps, 3.4%; branch 2 at q = (0, 0, 1/7), ×2, 22 cm⁻¹, 3.2 km/s, 11 ps, 3.2%; branch 3 at q = (1/9, 0, 0), ×2, 37 cm⁻¹, 5.5 km/s, 3.0 ps, 2.4%; branch 2 at q = (1/9, 0, 1/7), ×4, 32 cm⁻¹, 3.2 km/s, 3.4 ps, 1.7%; branch 1 at q = (1/9, 0, 0), ×2, 16 cm⁻¹, 2.4 km/s, 9.2 ps, 1.4%; branch 1 at q = (1/9, 0, 1/7), ×4, 26 cm⁻¹, 2.8 km/s, 3.0 ps, 1.1%; branch 2 at q = (1/9, 0, 0), ×2, 21 cm⁻¹, 3.1 km/s, 4.3 ps, 1.1%; branch 2 at q = (1/9, 1/5, 0), ×4, 35 cm⁻¹, 3.3 km/s, 1.9 ps, 1.1%. The modes nearest Γ also stand for the longer waves that the mesh misses, so their shares, and those of the lowest frequencies, depend on the mesh. The four-phonon rates are sampled at random, so the lifetime and share of a mode that is scattered mostly that way can be far off.", "It would be 80% higher without four-phonon scattering, the same with one isotope of each element, and 1% lower by relaxation times, which treat every collision as resisting the flow. Tunnelling between modes gives 52% of it, or 0.53 W/(m K), which is left out of the shares of the heat above. Our own correction for the longest sound waves, which phono3py's mesh samples poorly, gives 4% of the conductivity. In grains of 100 nm, whose walls scatter every phonon, it is 1.01 W/(m K), or 98% as much. That includes 0.53 W/(m K) of tunnelling, which was calculated again with the walls' scattering added to the modes' widths. Of the heat in those grains, tunnelling aside, half is carried below 87 cm⁻¹ and nine tenths below 227, and the lowest three branches carry 39%. With tunnelling, the conductivity within such a grain is 0.90 W/(m K) along a, 0.80 along b and 1.33 along c. Tunnelling isn't calculated again for the mean values without four-phonon scattering and with one isotope of each element, but is held at 0.53 W/(m K).", "By the fitted force constants, the lowest optical mode at Γ is 33 cm⁻¹, with 67% of its kinetic energy on O (38% on O1 and 29% on O2) and 30% on Na (28% on Na2); and the lowest mode of the waves that double the cell, at q = (0, 0, 1/2), is 38 cm⁻¹, with 52% of its kinetic energy on O (36% on O2 and 16% on O1) and 48% on Na (40% on Na2). Under 40 cm⁻¹ the fit can be off by tens of cm⁻¹, and can hide a weak instability. A mode can be low because its atoms are heavy, so these shares needn't show which atom is held most loosely.", "At 300 K its phonons are strongly damped. Heat then also shifts their frequencies, which is left out, and can change the value by a third or more. The widths and the four-phonon share may be too high, and the conductivity too low, since the crystal has stiff bonds, with phonons up to 1223 cm⁻¹, and where such bonds swing, as in a molecular ion, this method can overstate four-phonon scattering.", "A separate calculation of its harmonic spectrum, by frozen waves, found no imaginary mode at its own wavevectors."]}, "run_times": {"this_property": ["Drawing of randomly displaced supercells: 2 s on 4 vCPUs (AMD EPYC).", "r²SCAN single point, 44 runs: from 12 s (42 atoms, 6 k-points) to 23 s (70 atoms, 4 k-points) on 4 vCPUs (AMD EPYC), summing to 13 min.", "r²SCAN single point, 60 runs: from 5 s (56 atoms, 2×2×2 k-mesh) to 15 s (70 atoms, 2×2×2 k-mesh) on 16 vCPUs (AMD EPYC), summing to 8.6 min.", "r²SCAN DFPT permittivity and Born charges with their ground state (14 atoms, 60 k-points, further k-points of its own for the field's response): 14 s on 16 vCPUs (AMD EPYC).", "phono3py and FourPhonon, phonon Boltzmann transport with three-phonon scattering and randomly sampled four-phonon processes, after a fit of force constants to given forces (14 atoms, 630 three-phonon q-points): 4.0 min on 16 vCPUs (AMD EPYC).", "Together these used 4.3 vCPU-hours."]}}